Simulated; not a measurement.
{"formula": "Nb3Be2", "space_group": "P4/mbm", "property": "electric field gradients and quadrupole couplings", "method": {"name": "r²SCAN", "program": "dft", "known_error": "In our tests on 74 crystals, 83 quadrupole couplings of various elements lay typically 10% from the measured ones, and within 25% four times in five, though small ones can be far off."}, "notes": ["The gradients are for atoms at rest. Vzz is the tensor's principal value of largest size. A coupling is the size of eQVzz/h, for the isotope's tabulated quadrupole moment Q (Stone, IAEA, INDC(NDS)-0833, 2021). A site's number counts its element's sites in the structure's order."], "caution": "Some of these results are doubtful; see the notes after them.", "values": {"sites": {"Nb1": {"Vzz_1e21_V_per_m2": 8.48, "asymmetry": 0.0, "Vzz_axis": "along c", "isotope": "93Nb", "quadrupole_coupling_size_MHz": 65.6, "highest_NQR_line_MHz": 10.9}, "Nb2": {"Vzz_1e21_V_per_m2": 6.17, "asymmetry": 0.11, "Vzz_axis": "at right angles to c", "isotope": "93Nb", "quadrupole_coupling_size_MHz": 47.7, "highest_NQR_line_MHz": 7.95}, "Be": {"Vzz_1e21_V_per_m2": 0.11, "asymmetry": 0.02, "isotope": "9Be", "quadrupole_coupling_size_MHz": 0.136, "highest_NQR_line_MHz": 0.068}}}, "structure": {"cell": {"a": 6.509, "c": 3.362}, "sites": [["Nb", "2a", 0, 0, 0], ["Nb", "4h", 0.1796, 0.6796, 0.5], ["Be", "4g", 0.3864, 0.8864, 0]], "relaxed_in": "r²SCAN", "starting_structure": "a calculated one from the Materials Project"}, "ground_state": {"method": "r²SCAN", "program": "dft", "energy_above_hull_meV_per_atom": 0, "magnetic_order": "none"}, "notes_on_the_results": {"notes": ["By Löwdin's projections, Nb1's d orbitals hold 4.16 electrons, and dxy + dx²−y² − (dxz + dyz)/2 − dz² is −0.04, with z along the axis of Vzz; Nb2's d orbitals hold 4.15 electrons, and dxy + dx²−y² − (dxz + dyz)/2 − dz² is −0.05, with z along the axis of Vzz. These counts move charge from anions to cations, so they compare only between sites with like neighbours, and to about 0.03 electron. A positive imbalance makes Vzz more positive, but uneven p orbitals, which aren't counted, often outweigh it.", "At Be, a coarser mesh of k-points may change the gradient by up to a quarter, or by 0.04 × 10²¹ V/m² where it is small."]}, "run_times": {"this_property": ["r²SCAN single point with electric field gradients (10 atoms, 2,754 k-points): 10 s on 16 vCPUs (AMD EPYC).", "r²SCAN single point with electric field gradients (10 atoms, 1,274 k-points): 17 s on 4 vCPUs (AMD EPYC).", "r²SCAN single point (10 atoms, 648 k-points): 16 s on 4 vCPUs (AMD EPYC).", "Together these used 4.9 vCPU-minutes."]}}